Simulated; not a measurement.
{"material": "amorphous Ta₀.₈Mg₀.₂O₁.₃₄N₀.₅₇ on GaN", "family": "amorphous insulators on GaN and silicon carbide", "design": {"channel": "GaN", "host": "Ta", "guest": "Mg", "share": 0.2, "nitrogen": 0.3}, "what": "one periodic stack of amorphous Ta₀.₈Mg₀.₂O₁.₃₄N₀.₅₇ and GaN(0001), with two interfaces", "formula": "Ga120Mg8Ta30H18N144O56", "method": "Quenched from the melt with the learned potential PET-MAD, and partly relaxed in r²SCAN with the channel's inner planes held. The barriers use this stack's line-up, HSE06 edges for the channel, and dielectric-dependent PBE0 edges for the vibrating glass. The channel is two mirrored halves, whose backs are capped with hydrogen and face each other across a gap.", "check_against_measurements": {"summary": "Barriers for holes were compared with 18 photoemission values from three groups, mostly of simple oxides on GaN. A change of insulator within one group's values was 0.63 eV off, against 1.03 eV for predicting no change, but among the metal oxides alone it was hardly better than predicting no change. Barriers for electrons failed the same check (1.6 eV off, no better than no change), and oxynitrides, the interface's own dipole and the other properties are unchecked.", "properties": {"barrier for holes": {"bar": "missed, with an error in a change of 0.63 eV, where 0.5 was allowed and predicting no change gives 1.03", "least_change_taken_as_resolved": "0.65 eV"}}, "failed": {"barrier for electrons": "an error in a change of 1.63 eV, against a bar of 0.50 and 1.60 for predicting no change"}}, "known_limit": "Against 12 measured cases on GaN and SiC, ten of this method's conduction edges were within about 0.8 eV, as often high as low. MgO's was about 3 eV too low, and that of an oxide of Al and Ti 1.5 eV too high. So a change in the barrier for electrons between insulators was no better than predicting none.", "caveats": ["By our own rule, a cell is partly crystallised if its cations' strongest Bragg peak is over half a perfect crystal's. Glassy ones have 0.15 to 0.4 of it, and some lie between.", "The hybrid's gaps of these glasses can miss those of real films by about 2 eV either way. Silica's is 9.9 eV against a measured 8.9 (Afanas'ev and Stesmans, 2000), and MgO's barriers on GaN are 2.3 eV for holes and 0.1 for electrons, against a measured 1.2 and 2.8 (Supardan and colleagues, 2019)."], "against_photoemission": "This very pair wasn't compared. In the check's Ta₂O₅ on GaN, the insulator's conduction edge over the channel's valence edge is 0.78 eV above one group's measured value, and the barrier for holes is 0.44 eV above one group's measured value. Nitrogen moves the valence edge, and this design may miss by another amount.", "quench_ps": 14.1, "partly_crystallised": false, "strongest_bragg_peak_of_the_cations": 0.268, "barriers_ev": {"electrons": 0.977, "holes": -0.215}, "r2scan_gap_at_one_k_point_ev": 1.756, "largest_force_left_ev_angstrom": 0.085, "structure_from_learned_potential": {"lattice_angstrom": [[9.567, 5.524, 0.0], [-9.567, 5.524, 0.0], [0.0, 0.0, 45.262]], "sites_fractional": [["Ga", 0.0062, 0.4953, 0.6229], ["Ga", 0.1708, 0.8343, 0.6196], ["Ga", 0.0021, 0.0003, 0.6173], ["Ga", 0.1734, 0.3325, 0.62], ["Ga", 0.339, 0.667, 0.6214], ["Ga", 0.3414, 0.1687, 0.6189], ["Ga", 0.5059, 0.5017, 0.6179], ["Ga", 0.6712, 0.8328, 0.6184], ["Ga", 0.505, 0.9998, 0.6196], ["Ga", 0.6732, 0.3341, 0.6187], ["Ga", 0.8401, 0.6678, 0.6197], ["Ga", 0.8366, 0.1646, 0.6194], ["N", 0.1712, 0.6659, 0.6074], ["N", 0.3382, 0.0006, 0.606], ["N", 0.173, 0.1665, 0.6057], ["N", 0.3364, 0.5009, 0.6059], ["N", 0.5019, 0.8317, 0.6057], ["N", 0.5067, 0.3356, 0.6049], ["N", 0.6728, 0.6668, 0.6051], ["N", 0.8346, 0.9996, 0.6043], ["N", 0.6716, 0.1665, 0.6051], ["N", 0.842, 0.5012, 0.607], ["N", 0.0056, 0.8338, 0.6051], ["N", 0.0048, 0.3294, 0.6063], ["Ga", 0.1671, 0.666, 0.5634], ["Ga", 0.3339, 0.9999, 0.5625], ["Ga", 0.1677, 0.1671, 0.5623], ["Ga", 0.3332, 0.5004, 0.5625], ["Ga", 0.4996, 0.8328, 0.5625], ["Ga", 0.501, 0.3336, 0.562], ["Ga", 0.6678, 0.6668, 0.5621], ["Ga", 0.8331, 0.0003, 0.5617], ["Ga", 0.6674, 0.1664, 0.5622], ["Ga", 0.8352, 0.5004, 0.5631], ["Ga", 0.0008, 0.833, 0.5622], ["Ga", 0.0005, 0.3329, 0.5629], ["N", 0.0, 0.5, 0.5484], ["N", 0.1667, 0.8333, 0.5484], ["N", 0.0, 0.0, 0.5484], ["N", 0.1667, 0.3333, 0.5484], ["N", 0.3333, 0.6667, 0.5484], ["N", 0.3333, 0.1667, 0.5484], ["N", 0.5, 0.5, 0.5484], ["N", 0.6667, 0.8333, 0.5484], ["N", 0.5, 0.0, 0.5484], ["N", 0.6667, 0.3333, 0.5484], ["N", 0.8333, 0.6667, 0.5484], ["N", 0.8333, 0.1667, 0.5484], ["Ga", 0.0, 0.5, 0.5051], ["Ga", 0.1667, 0.8333, 0.5051], ["Ga", 0.0, 0.0, 0.5051], ["Ga", 0.1667, 0.3333, 0.5051], ["Ga", 0.3333, 0.6667, 0.5051], ["Ga", 0.3333, 0.1667, 0.5051], ["Ga", 0.5, 0.5, 0.5051], ["Ga", 0.6667, 0.8333, 0.5051], ["Ga", 0.5, 0.0, 0.5051], ["Ga", 0.6667, 0.3333, 0.5051], ["Ga", 0.8333, 0.6667, 0.5051], ["Ga", 0.8333, 0.1667, 0.5051], ["N", 0.1667, 0.6667, 0.491], ["N", 0.3333, 1.0, 0.491], ["N", 0.1667, 0.1667, 0.491], ["N", 0.3333, 0.5, 0.491], ["N", 0.5, 0.8333, 0.491], ["N", 0.5, 0.3333, 0.491], ["N", 0.6667, 0.6667, 0.491], ["N", 0.8333, 1.0, 0.491], ["N", 0.6667, 0.1667, 0.491], ["N", 0.8333, 0.5, 0.491], ["N", 0.0, 0.8333, 0.491], ["N", 1.0, 0.3333, 0.491], ["Ga", 0.1667, 0.6667, 0.4477], ["Ga", 0.3333, 1.0, 0.4477], ["Ga", 0.1667, 0.1667, 0.4477], ["Ga", 0.3333, 0.5, 0.4477], ["Ga", 0.5, 0.8333, 0.4477], ["Ga", 0.5, 0.3333, 0.4477], ["Ga", 0.6667, 0.6667, 0.4477], ["Ga", 0.8333, 1.0, 0.4477], ["Ga", 0.6667, 0.1667, 0.4477], ["Ga", 0.8333, 0.5, 0.4477], ["Ga", 0.0, 0.8333, 0.4477], ["Ga", 1.0, 0.3333, 0.4477], ["N", 0.0, 0.5, 0.4336], ["N", 0.1667, 0.8333, 0.4336], ["N", 0.0, 0.0, 0.4336], ["N", 0.1667, 0.3333, 0.4336], ["N", 0.3333, 0.6667, 0.4336], ["N", 0.3333, 0.1667, 0.4336], ["N", 0.5, 0.5, 0.4336], ["N", 0.6667, 0.8333, 0.4336], ["N", 0.5, 0.0, 0.4336], ["N", 0.6667, 0.3333, 0.4336], ["N", 0.8333, 0.6667, 0.4336], ["N", 0.8333, 0.1667, 0.4336], ["Ga", 0.0, 0.5, 0.3904], ["Ga", 0.1667, 0.8333, 0.3904], ["Ga", 0.0, 0.0, 0.3904], ["Ga", 0.1667, 0.3333, 0.3904], ["Ga", 0.3333, 0.6667, 0.3904], ["Ga", 0.3333, 0.1667, 0.3904], ["Ga", 0.5, 0.5, 0.3904], ["Ga", 0.6667, 0.8333, 0.3904], ["Ga", 0.5, 0.0, 0.3904], ["Ga", 0.6667, 0.3333, 0.3904], ["Ga", 0.8333, 0.6667, 0.3904], ["Ga", 0.8333, 0.1667, 0.3904], ["N", 0.1667, 0.6667, 0.3762], ["N", 0.3333, 1.0, 0.3762], ["N", 0.1667, 0.1667, 0.3762], ["N", 0.3333, 0.5, 0.3762], ["N", 0.5, 0.8333, 0.3762], ["N", 0.5, 0.3333, 0.3762], ["N", 0.6667, 0.6667, 0.3762], ["N", 0.8333, 1.0, 0.3762], ["N", 0.6667, 0.1667, 0.3762], ["N", 0.8333, 0.5, 0.3762], ["N", 0.0, 0.8333, 0.3762], ["N", 1.0, 0.3333, 0.3762], ["H", 0.3333, 1.0, 0.3537], ["H", 0.1667, 0.1667, 0.3537], ["H", 0.3333, 0.5, 0.3537], ["H", 0.5, 0.8333, 0.3537], ["H", 0.6667, 0.6667, 0.3537], ["H", 0.6667, 0.1667, 0.3537], ["H", 0.8333, 0.5, 0.3537], ["H", 0.0, 0.8333, 0.3537], ["H", 1.0, 0.3333, 0.3537], ["Ga", 0.9942, 0.4972, 0.0015], ["Ga", 0.165, 0.8353, 0.0018], ["Ga", 0.9969, 0.0017, 0.0019], ["Ga", 0.1646, 0.3358, 0.9979], ["Ga", 0.3271, 0.6688, 0.001], ["Ga", 0.3315, 0.1696, 0.9999], ["Ga", 0.4951, 0.5029, 0.001], ["Ga", 0.6622, 0.8343, 0.0007], ["Ga", 0.5004, 0.0046, 0.9991], ["Ga", 0.6667, 0.3355, 0.9977], ["Ga", 0.8317, 0.6688, 0.9997], ["Ga", 0.8347, 0.1683, 0.0011], ["N", 0.1605, 0.6656, 0.0148], ["N", 0.3324, 0.0023, 0.0139], ["N", 0.1649, 0.1694, 0.0135], ["N", 0.3295, 0.5031, 0.0147], ["N", 0.4951, 0.8356, 0.0135], ["N", 0.4995, 0.3361, 0.0138], ["N", 0.665, 0.6696, 0.0144], ["N", 0.8297, 0.9998, 0.0151], ["N", 0.6677, 0.1702, 0.0136], ["N", 0.83, 0.5008, 0.0141], ["N", 0.998, 0.8349, 0.0147], ["N", 0.0002, 0.335, 0.0145], ["Ga", 0.1659, 0.6662, 0.0578], ["Ga", 0.3338, 0.0007, 0.0573], ["Ga", 0.167, 0.1678, 0.0571], ["Ga", 0.3327, 0.5001, 0.0574], ["Ga", 0.4994, 0.8339, 0.0572], ["Ga", 0.5006, 0.3338, 0.057], ["Ga", 0.6667, 0.6671, 0.0574], ["Ga", 0.8327, 0.9999, 0.0579], ["Ga", 0.6669, 0.1676, 0.0569], ["Ga", 0.8323, 0.4997, 0.0572], ["Ga", 0.9994, 0.8331, 0.0577], ["Ga", 0.0007, 0.3335, 0.0575], ["N", 0.0, 0.5, 0.0715], ["N", 0.1667, 0.8333, 0.0715], ["N", 0.0, 0.0, 0.0715], ["N", 0.1667, 0.3333, 0.0715], ["N", 0.3333, 0.6667, 0.0715], ["N", 0.3333, 0.1667, 0.0715], ["N", 0.5, 0.5, 0.0715], ["N", 0.6667, 0.8333, 0.0715], ["N", 0.5, 0.0, 0.0715], ["N", 0.6667, 0.3333, 0.0715], ["N", 0.8333, 0.6667, 0.0715], ["N", 0.8333, 0.1667, 0.0715], ["Ga", 0.0, 0.5, 0.1148], ["Ga", 0.1667, 0.8333, 0.1148], ["Ga", 0.0, 0.0, 0.1148], ["Ga", 0.1667, 0.3333, 0.1148], ["Ga", 0.3333, 0.6667, 0.1148], ["Ga", 0.3333, 0.1667, 0.1148], ["Ga", 0.5, 0.5, 0.1148], ["Ga", 0.6667, 0.8333, 0.1148], ["Ga", 0.5, 0.0, 0.1148], ["Ga", 0.6667, 0.3333, 0.1148], ["Ga", 0.8333, 0.6667, 0.1148], ["Ga", 0.8333, 0.1667, 0.1148], ["N", 0.1667, 0.6667, 0.1289], ["N", 0.3333, 1.0, 0.1289], ["N", 0.1667, 0.1667, 0.1289], ["N", 0.3333, 0.5, 0.1289], ["N", 0.5, 0.8333, 0.1289], ["N", 0.5, 0.3333, 0.1289], ["N", 0.6667, 0.6667, 0.1289], ["N", 0.8333, 1.0, 0.1289], ["N", 0.6667, 0.1667, 0.1289], ["N", 0.8333, 0.5, 0.1289], ["N", 0.0, 0.8333, 0.1289], ["N", 1.0, 0.3333, 0.1289], ["Ga", 0.1667, 0.6667, 0.1721], ["Ga", 0.3333, 1.0, 0.1721], ["Ga", 0.1667, 0.1667, 0.1721], ["Ga", 0.3333, 0.5, 0.1721], ["Ga", 0.5, 0.8333, 0.1721], ["Ga", 0.5, 0.3333, 0.1721], ["Ga", 0.6667, 0.6667, 0.1721], ["Ga", 0.8333, 1.0, 0.1721], ["Ga", 0.6667, 0.1667, 0.1721], ["Ga", 0.8333, 0.5, 0.1721], ["Ga", 0.0, 0.8333, 0.1721], ["Ga", 1.0, 0.3333, 0.1721], ["N", 0.0, 0.5, 0.1863], ["N", 0.1667, 0.8333, 0.1863], ["N", 0.0, 0.0, 0.1863], ["N", 0.1667, 0.3333, 0.1863], ["N", 0.3333, 0.6667, 0.1863], ["N", 0.3333, 0.1667, 0.1863], ["N", 0.5, 0.5, 0.1863], ["N", 0.6667, 0.8333, 0.1863], ["N", 0.5, 0.0, 0.1863], ["N", 0.6667, 0.3333, 0.1863], ["N", 0.8333, 0.6667, 0.1863], ["N", 0.8333, 0.1667, 0.1863], ["Ga", 0.0, 0.5, 0.2295], ["Ga", 0.1667, 0.8333, 0.2295], ["Ga", 0.0, 0.0, 0.2295], ["Ga", 0.1667, 0.3333, 0.2295], ["Ga", 0.3333, 0.6667, 0.2295], ["Ga", 0.3333, 0.1667, 0.2295], ["Ga", 0.5, 0.5, 0.2295], ["Ga", 0.6667, 0.8333, 0.2295], ["Ga", 0.5, 0.0, 0.2295], ["Ga", 0.6667, 0.3333, 0.2295], ["Ga", 0.8333, 0.6667, 0.2295], ["Ga", 0.8333, 0.1667, 0.2295], ["N", 0.1667, 0.6667, 0.2437], ["N", 0.3333, 1.0, 0.2437], ["N", 0.1667, 0.1667, 0.2437], ["N", 0.3333, 0.5, 0.2437], ["N", 0.5, 0.8333, 0.2437], ["N", 0.5, 0.3333, 0.2437], ["N", 0.6667, 0.6667, 0.2437], ["N", 0.8333, 1.0, 0.2437], ["N", 0.6667, 0.1667, 0.2437], ["N", 0.8333, 0.5, 0.2437], ["N", 0.0, 0.8333, 0.2437], ["N", 1.0, 0.3333, 0.2437], ["H", 0.3333, 1.0, 0.2662], ["H", 0.1667, 0.1667, 0.2662], ["H", 0.3333, 0.5, 0.2662], ["H", 0.5, 0.8333, 0.2662], ["H", 0.6667, 0.6667, 0.2662], ["H", 0.6667, 0.1667, 0.2662], ["H", 0.8333, 0.5, 0.2662], ["H", 0.0, 0.8333, 0.2662], ["H", 1.0, 0.3333, 0.2662], ["O", 0.4287, 0.4992, 0.7108], ["N", 0.8129, 0.6132, 0.8594], ["Ta", 0.863, 0.8431, 0.6826], ["O", 0.9171, 0.4345, 0.8932], ["Ta", 0.9733, 0.8389, 0.9342], ["O", 0.9215, 0.3938, 0.7365], ["O", 0.7617, 0.2304, 0.8575], ["Mg", 0.1792, 0.6044, 0.6867], ["O", 0.5043, 0.3088, 0.7079], ["O", 0.8933, 0.9566, 0.7637], ["Ta", 0.739, 0.7557, 0.8721], ["N", 0.6694, 0.8307, 0.6607], ["O", 0.7696, 0.0939, 0.9092], ["O", 0.0299, 0.3699, 0.842], ["Ta", 0.1403, 0.0435, 0.8726], ["O", 0.3475, 0.4604, 0.9009], ["O", 0.3762, 0.4503, 0.8068], ["O", 0.6639, 0.1436, 0.7098], ["N", 0.4961, 0.5263, 0.9588], ["Mg", 0.589, 0.5046, 0.7384], ["Ta", 0.0535, 0.0821, 0.7387], ["O", 0.7583, 0.7721, 0.8227], ["N", 0.5457, 0.5783, 0.8521], ["O", 0.9504, 0.2823, 0.7809], ["Ta", 0.4577, 0.4081, 0.8774], ["O", 0.2751, 0.6233, 0.8464], ["Ta", 0.8762, 0.642, 0.8178], ["O", 0.6603, 0.8715, 0.9601], ["O", 0.8522, 0.6971, 0.6602], ["Ta", 0.9498, 0.5756, 0.7409], ["O", 0.1351, 0.9904, 0.9118], ["O", 0.1461, 0.8119, 0.9609], ["O", 0.2061, 0.0497, 0.7648], ["N", 0.9412, 0.9519, 0.8601], ["Ta", 0.1023, 0.3848, 0.751], ["N", 0.6635, 0.3436, 0.9546], ["O", 0.2971, 0.6661, 0.959], ["Ta", 0.7713, 0.4168, 0.8624], ["O", 0.0235, 0.7096, 0.9129], ["N", 0.8146, 0.4268, 0.8214], ["Ta", 0.1759, 0.8802, 0.7005], ["O", 0.6908, 0.7058, 0.7083], ["N", 0.8023, 0.0567, 0.8209], ["N", 0.4783, 0.3268, 0.7692], ["Ta", 0.4289, 0.1068, 0.856], ["O", 0.3601, 0.6657, 0.664], ["Mg", 0.5816, 0.9785, 0.8024], ["N", 0.1886, 0.3646, 0.9571], ["O", 0.8364, 0.1481, 0.6617], ["Ta", 0.5415, 0.1803, 0.6846], ["O", 0.9867, 0.2003, 0.7241], ["Ta", 0.3013, 0.6842, 0.8061], ["Ta", 0.5948, 0.3137, 0.8033], ["Ta", 0.8507, 0.2516, 0.8177], ["O", 0.5103, 0.0427, 0.9589], ["O", 0.4622, 0.0993, 0.8982], ["O", 0.4952, 0.5057, 0.659], ["Ta", 0.8082, 0.9952, 0.9375], ["O", 0.2281, 0.191, 0.7113], ["N", 0.5704, 0.3221, 0.8516], ["Mg", 0.3741, 0.1688, 0.7386], ["O", 0.9705, 0.9825, 0.9607], ["N", 0.2977, 0.2302, 0.8681], ["O", 0.3775, 0.1972, 0.66], ["Ta", 0.9265, 0.975, 0.8186], ["N", 0.2903, 0.8447, 0.7965], ["O", 0.197, 0.3202, 0.6615], ["N", 0.2265, 0.9584, 0.8509], ["N", 0.0076, 0.8404, 0.8076], ["Ta", 0.1171, 0.6496, 0.9379], ["O", 0.6815, 0.5343, 0.7998], ["Ta", 0.5172, 0.6688, 0.6854], ["O", 0.8118, 0.9694, 0.7092], ["Ta", 0.3488, 0.331, 0.6849], ["O", 0.5172, 0.0118, 0.843], ["O", 0.9871, 0.491, 0.9584], ["O", 0.782, 0.5506, 0.7313], ["O", 0.5442, 0.8254, 0.7114], ["O", 0.5328, 0.3546, 0.911], ["Mg", 0.6887, 0.036, 0.8676], ["O", 0.1215, 0.1196, 0.8149], ["Mg", 0.019, 0.3063, 0.6832], ["O", 0.0327, 0.4714, 0.6615], ["Mg", 0.8567, 0.3039, 0.9306], ["N", 0.5318, 0.0173, 0.6613], ["O", 0.6661, 0.3145, 0.6593], ["Ta", 0.5595, 0.624, 0.8115], ["N", 0.8251, 0.6693, 0.9575], ["Ta", 0.6756, 0.0007, 0.6818], ["O", 0.9742, 0.9889, 0.6571], ["O", 0.2063, 0.5455, 0.7755], ["Mg", 0.7692, 0.1924, 0.7508], ["Ta", 0.2089, 0.9552, 0.8046], ["O", 0.166, 0.4566, 0.713], ["O", 0.6406, 0.8451, 0.8724], ["Ta", 0.3248, 0.5154, 0.9391], ["Ta", 0.6497, 0.521, 0.9403], ["O", 0.6569, 0.9754, 0.7611], ["O", 0.0421, 0.6296, 0.8434], ["N", 0.1188, 0.7046, 0.7175], ["N", 0.4937, 0.7569, 0.8051], ["O", 0.6521, 0.6098, 0.9045], ["N", 0.3915, 0.1577, 0.813], ["O", 0.6161, 0.6793, 0.7635], ["N", 0.1777, 0.2643, 0.7616], ["O", 0.3449, 0.1696, 0.9589], ["N", 0.026, 0.9155, 0.7116], ["Ta", 0.3048, 0.2685, 0.7921], ["Ta", 0.4909, 0.1772, 0.9378], ["O", 0.1938, 0.5844, 0.9075], ["O", 0.1793, 0.8412, 0.6608], ["O", 0.8642, 0.1696, 0.9607], ["O", 0.9663, 0.6102, 0.7806], ["Ta", 0.6994, 0.8517, 0.7439], ["Ta", 0.0969, 0.5287, 0.8655], ["N", 0.6711, 0.2004, 0.7906], ["O", 0.3605, 0.0256, 0.7101], ["N", 0.8425, 0.8626, 0.9122]]}, "structure_after_r2scan": {"lattice_angstrom": [[9.567, 5.524, 0.0], [-9.567, 5.524, 0.0], [0.0, 0.0, 45.262]], "sites_fractional": [["Ga", 0.0041, 0.4936, 0.623], ["Ga", 0.1685, 0.8328, 0.6198], ["Ga", 0.9996, 0.9982, 0.6177], ["Ga", 0.171, 0.3308, 0.6203], ["Ga", 0.3366, 0.6651, 0.6215], ["Ga", 0.3388, 0.1667, 0.6191], ["Ga", 0.5034, 0.4995, 0.6182], ["Ga", 0.6686, 0.8311, 0.6185], ["Ga", 0.503, 0.9983, 0.6198], ["Ga", 0.6708, 0.3321, 0.6192], ["Ga", 0.8376, 0.6663, 0.6199], ["Ga", 0.8342, 0.1625, 0.6197], ["N", 0.1693, 0.6646, 0.6074], ["N", 0.3362, 0.9992, 0.606], ["N", 0.1708, 0.1647, 0.6058], ["N", 0.3342, 0.4991, 0.6059], ["N", 0.4996, 0.8301, 0.6056], ["N", 0.5045, 0.3337, 0.6051], ["N", 0.6704, 0.6648, 0.6051], ["N", 0.8328, 0.9981, 0.6043], ["N", 0.6701, 0.1655, 0.6052], ["N", 0.8396, 0.4994, 0.6072], ["N", 0.0034, 0.8321, 0.6051], ["N", 0.0027, 0.3276, 0.6063], ["Ga", 0.167, 0.6659, 0.5636], ["Ga", 0.3337, 0.9998, 0.5627], ["Ga", 0.1674, 0.1669, 0.5625], ["Ga", 0.333, 0.5002, 0.5627], ["Ga", 0.4994, 0.8327, 0.5627], ["Ga", 0.5008, 0.3335, 0.5622], ["Ga", 0.6675, 0.6667, 0.5623], ["Ga", 0.8329, 0.0002, 0.5619], ["Ga", 0.6673, 0.1664, 0.5625], ["Ga", 0.8348, 0.5002, 0.5633], ["Ga", 0.0004, 0.8329, 0.5623], ["Ga", 0.0002, 0.3326, 0.5631], ["N", 0.0, 0.5, 0.5484], ["N", 0.1667, 0.8333, 0.5484], ["N", 0.0, 0.0, 0.5484], ["N", 0.1667, 0.3333, 0.5484], ["N", 0.3333, 0.6667, 0.5484], ["N", 0.3333, 0.1667, 0.5484], ["N", 0.5, 0.5, 0.5484], ["N", 0.6667, 0.8333, 0.5484], ["N", 0.5, 0.0, 0.5484], ["N", 0.6667, 0.3333, 0.5484], ["N", 0.8333, 0.6667, 0.5484], ["N", 0.8333, 0.1667, 0.5484], ["Ga", 0.0, 0.5, 0.5051], ["Ga", 0.1667, 0.8333, 0.5051], ["Ga", 0.0, 0.0, 0.5051], ["Ga", 0.1667, 0.3333, 0.5051], ["Ga", 0.3333, 0.6667, 0.5051], ["Ga", 0.3333, 0.1667, 0.5051], ["Ga", 0.5, 0.5, 0.5051], ["Ga", 0.6667, 0.8333, 0.5051], ["Ga", 0.5, 0.0, 0.5051], ["Ga", 0.6667, 0.3333, 0.5051], ["Ga", 0.8333, 0.6667, 0.5051], ["Ga", 0.8333, 0.1667, 0.5051], ["N", 0.1667, 0.6667, 0.491], ["N", 0.3333, 1.0, 0.491], ["N", 0.1667, 0.1667, 0.491], ["N", 0.3333, 0.5, 0.491], ["N", 0.5, 0.8333, 0.491], ["N", 0.5, 0.3333, 0.491], ["N", 0.6667, 0.6667, 0.491], ["N", 0.8333, 1.0, 0.491], ["N", 0.6667, 0.1667, 0.491], ["N", 0.8333, 0.5, 0.491], ["N", 0.0, 0.8333, 0.491], ["N", 1.0, 0.3333, 0.491], ["Ga", 0.1667, 0.6667, 0.4477], ["Ga", 0.3333, 1.0, 0.4477], ["Ga", 0.1667, 0.1667, 0.4477], ["Ga", 0.3333, 0.5, 0.4477], ["Ga", 0.5, 0.8333, 0.4477], ["Ga", 0.5, 0.3333, 0.4477], ["Ga", 0.6667, 0.6667, 0.4477], ["Ga", 0.8333, 1.0, 0.4477], ["Ga", 0.6667, 0.1667, 0.4477], ["Ga", 0.8333, 0.5, 0.4477], ["Ga", 0.0, 0.8333, 0.4477], ["Ga", 1.0, 0.3333, 0.4477], ["N", 0.0, 0.5, 0.4336], ["N", 0.1667, 0.8333, 0.4336], ["N", 0.0, 0.0, 0.4336], ["N", 0.1667, 0.3333, 0.4336], ["N", 0.3333, 0.6667, 0.4336], ["N", 0.3333, 0.1667, 0.4336], ["N", 0.5, 0.5, 0.4336], ["N", 0.6667, 0.8333, 0.4336], ["N", 0.5, 0.0, 0.4336], ["N", 0.6667, 0.3333, 0.4336], ["N", 0.8333, 0.6667, 0.4336], ["N", 0.8333, 0.1667, 0.4336], ["Ga", 0.0, 0.5, 0.3904], ["Ga", 0.1667, 0.8333, 0.3904], ["Ga", 0.0, 0.0, 0.3904], ["Ga", 0.1667, 0.3333, 0.3904], ["Ga", 0.3333, 0.6667, 0.3904], ["Ga", 0.3333, 0.1667, 0.3904], ["Ga", 0.5, 0.5, 0.3904], ["Ga", 0.6667, 0.8333, 0.3904], ["Ga", 0.5, 0.0, 0.3904], ["Ga", 0.6667, 0.3333, 0.3904], ["Ga", 0.8333, 0.6667, 0.3904], ["Ga", 0.8333, 0.1667, 0.3904], ["N", 0.1667, 0.6667, 0.3762], ["N", 0.3333, 1.0, 0.3762], ["N", 0.1667, 0.1667, 0.3762], ["N", 0.3333, 0.5, 0.3762], ["N", 0.5, 0.8333, 0.3762], ["N", 0.5, 0.3333, 0.3762], ["N", 0.6667, 0.6667, 0.3762], ["N", 0.8333, 1.0, 0.3762], ["N", 0.6667, 0.1667, 0.3762], ["N", 0.8333, 0.5, 0.3762], ["N", 0.0, 0.8333, 0.3762], ["N", 1.0, 0.3333, 0.3762], ["H", 0.3333, 1.0, 0.3537], ["H", 0.1667, 0.1667, 0.3537], ["H", 0.3333, 0.5, 0.3537], ["H", 0.5, 0.8333, 0.3537], ["H", 0.6667, 0.6667, 0.3537], ["H", 0.6667, 0.1667, 0.3537], ["H", 0.8333, 0.5, 0.3537], ["H", 0.0, 0.8333, 0.3537], ["H", 1.0, 0.3333, 0.3537], ["Ga", 0.994, 0.4979, 0.0012], ["Ga", 0.1645, 0.8355, 0.0015], ["Ga", 0.9961, 0.0012, 0.0013], ["Ga", 0.1635, 0.3354, 0.9978], ["Ga", 0.327, 0.6687, 0.0008], ["Ga", 0.3312, 0.1695, 0.9998], ["Ga", 0.495, 0.5026, 0.001], ["Ga", 0.6613, 0.8344, 0.0006], ["Ga", 0.4998, 0.0047, 0.999], ["Ga", 0.666, 0.3347, 0.9975], ["Ga", 0.8304, 0.6683, 0.9991], ["Ga", 0.8345, 0.1681, 0.0009], ["N", 0.1605, 0.6661, 0.0147], ["N", 0.3319, 0.0022, 0.0139], ["N", 0.1642, 0.1688, 0.0133], ["N", 0.3292, 0.5031, 0.0147], ["N", 0.4944, 0.8357, 0.0136], ["N", 0.4992, 0.3355, 0.0138], ["N", 0.6646, 0.6701, 0.0144], ["N", 0.8296, 0.9998, 0.015], ["N", 0.6673, 0.1697, 0.0136], ["N", 0.8295, 0.5008, 0.0139], ["N", 0.9971, 0.8346, 0.0144], ["N", 0.9995, 0.3353, 0.0144], ["Ga", 0.1658, 0.6663, 0.0577], ["Ga", 0.3336, 0.0006, 0.0571], ["Ga", 0.1668, 0.1676, 0.0569], ["Ga", 0.3326, 0.5001, 0.0573], ["Ga", 0.4992, 0.8339, 0.0571], ["Ga", 0.5006, 0.3336, 0.0569], ["Ga", 0.6667, 0.6673, 0.0573], ["Ga", 0.8328, 0.9999, 0.0577], ["Ga", 0.6669, 0.1676, 0.0568], ["Ga", 0.8321, 0.4997, 0.057], ["Ga", 0.9991, 0.833, 0.0574], ["Ga", 0.0007, 0.3337, 0.0573], ["N", 0.0, 0.5, 0.0715], ["N", 0.1667, 0.8333, 0.0715], ["N", 0.0, 0.0, 0.0715], ["N", 0.1667, 0.3333, 0.0715], ["N", 0.3333, 0.6667, 0.0715], ["N", 0.3333, 0.1667, 0.0715], ["N", 0.5, 0.5, 0.0715], ["N", 0.6667, 0.8333, 0.0715], ["N", 0.5, 0.0, 0.0715], ["N", 0.6667, 0.3333, 0.0715], ["N", 0.8333, 0.6667, 0.0715], ["N", 0.8333, 0.1667, 0.0715], ["Ga", 0.0, 0.5, 0.1148], ["Ga", 0.1667, 0.8333, 0.1148], ["Ga", 0.0, 0.0, 0.1148], ["Ga", 0.1667, 0.3333, 0.1148], ["Ga", 0.3333, 0.6667, 0.1148], ["Ga", 0.3333, 0.1667, 0.1148], ["Ga", 0.5, 0.5, 0.1148], ["Ga", 0.6667, 0.8333, 0.1148], ["Ga", 0.5, 0.0, 0.1148], ["Ga", 0.6667, 0.3333, 0.1148], ["Ga", 0.8333, 0.6667, 0.1148], ["Ga", 0.8333, 0.1667, 0.1148], ["N", 0.1667, 0.6667, 0.1289], ["N", 0.3333, 1.0, 0.1289], ["N", 0.1667, 0.1667, 0.1289], ["N", 0.3333, 0.5, 0.1289], ["N", 0.5, 0.8333, 0.1289], ["N", 0.5, 0.3333, 0.1289], ["N", 0.6667, 0.6667, 0.1289], ["N", 0.8333, 1.0, 0.1289], ["N", 0.6667, 0.1667, 0.1289], ["N", 0.8333, 0.5, 0.1289], ["N", 0.0, 0.8333, 0.1289], ["N", 1.0, 0.3333, 0.1289], ["Ga", 0.1667, 0.6667, 0.1721], ["Ga", 0.3333, 1.0, 0.1721], ["Ga", 0.1667, 0.1667, 0.1721], ["Ga", 0.3333, 0.5, 0.1721], ["Ga", 0.5, 0.8333, 0.1721], ["Ga", 0.5, 0.3333, 0.1721], ["Ga", 0.6667, 0.6667, 0.1721], ["Ga", 0.8333, 1.0, 0.1721], ["Ga", 0.6667, 0.1667, 0.1721], ["Ga", 0.8333, 0.5, 0.1721], ["Ga", 0.0, 0.8333, 0.1721], ["Ga", 1.0, 0.3333, 0.1721], ["N", 0.0, 0.5, 0.1863], ["N", 0.1667, 0.8333, 0.1863], ["N", 0.0, 0.0, 0.1863], ["N", 0.1667, 0.3333, 0.1863], ["N", 0.3333, 0.6667, 0.1863], ["N", 0.3333, 0.1667, 0.1863], ["N", 0.5, 0.5, 0.1863], ["N", 0.6667, 0.8333, 0.1863], ["N", 0.5, 0.0, 0.1863], ["N", 0.6667, 0.3333, 0.1863], ["N", 0.8333, 0.6667, 0.1863], ["N", 0.8333, 0.1667, 0.1863], ["Ga", 0.0, 0.5, 0.2295], ["Ga", 0.1667, 0.8333, 0.2295], ["Ga", 0.0, 0.0, 0.2295], ["Ga", 0.1667, 0.3333, 0.2295], ["Ga", 0.3333, 0.6667, 0.2295], ["Ga", 0.3333, 0.1667, 0.2295], ["Ga", 0.5, 0.5, 0.2295], ["Ga", 0.6667, 0.8333, 0.2295], ["Ga", 0.5, 0.0, 0.2295], ["Ga", 0.6667, 0.3333, 0.2295], ["Ga", 0.8333, 0.6667, 0.2295], ["Ga", 0.8333, 0.1667, 0.2295], ["N", 0.1667, 0.6667, 0.2437], ["N", 0.3333, 1.0, 0.2437], ["N", 0.1667, 0.1667, 0.2437], ["N", 0.3333, 0.5, 0.2437], ["N", 0.5, 0.8333, 0.2437], ["N", 0.5, 0.3333, 0.2437], ["N", 0.6667, 0.6667, 0.2437], ["N", 0.8333, 1.0, 0.2437], ["N", 0.6667, 0.1667, 0.2437], ["N", 0.8333, 0.5, 0.2437], ["N", 0.0, 0.8333, 0.2437], ["N", 1.0, 0.3333, 0.2437], ["H", 0.3333, 1.0, 0.2662], ["H", 0.1667, 0.1667, 0.2662], ["H", 0.3333, 0.5, 0.2662], ["H", 0.5, 0.8333, 0.2662], ["H", 0.6667, 0.6667, 0.2662], ["H", 0.6667, 0.1667, 0.2662], ["H", 0.8333, 0.5, 0.2662], ["H", 0.0, 0.8333, 0.2662], ["H", 1.0, 0.3333, 0.2662], ["O", 0.4208, 0.4941, 0.711], ["N", 0.8001, 0.6059, 0.8591], ["Ta", 0.8573, 0.8392, 0.6828], ["O", 0.9053, 0.4286, 0.8932], ["Ta", 0.9697, 0.8389, 0.9329], ["O", 0.9125, 0.3892, 0.7358], ["O", 0.7496, 0.2215, 0.8573], ["Mg", 0.1741, 0.5985, 0.6874], ["O", 0.4961, 0.3023, 0.7085], ["O", 0.8826, 0.9491, 0.7638], ["Ta", 0.7288, 0.7497, 0.8723], ["N", 0.6641, 0.8273, 0.6605], ["O", 0.7557, 0.085, 0.9091], ["O", 0.0181, 0.3631, 0.842], ["Ta", 0.1291, 0.0435, 0.8699], ["O", 0.3408, 0.4535, 0.9011], ["O", 0.3631, 0.4428, 0.8069], ["O", 0.6567, 0.138, 0.71], ["N", 0.4914, 0.5213, 0.9592], ["Mg", 0.5797, 0.4974, 0.7391], ["Ta", 0.0441, 0.076, 0.7393], ["O", 0.7467, 0.7631, 0.8219], ["N", 0.535, 0.5719, 0.852], ["O", 0.9363, 0.2772, 0.7806], ["Ta", 0.4533, 0.4044, 0.8776], ["O", 0.2644, 0.6193, 0.8463], ["Ta", 0.8628, 0.6357, 0.8177], ["O", 0.6541, 0.8686, 0.9603], ["O", 0.8449, 0.6928, 0.6603], ["Ta", 0.9401, 0.5704, 0.7408], ["O", 0.1214, 0.9885, 0.9093], ["O", 0.1449, 0.8136, 0.9607], ["O", 0.1959, 0.0446, 0.7655], ["N", 0.9234, 0.9403, 0.86], ["Ta", 0.0908, 0.3783, 0.7515], ["N", 0.6614, 0.3405, 0.9546], ["O", 0.2957, 0.6635, 0.959], ["Ta", 0.7609, 0.4106, 0.8623], ["O", 0.0188, 0.7073, 0.9131], ["N", 0.8024, 0.4194, 0.8213], ["Ta", 0.169, 0.8754, 0.7006], ["O", 0.6838, 0.7011, 0.7079], ["N", 0.7894, 0.0484, 0.8204], ["N", 0.4653, 0.32, 0.7695], ["Ta", 0.419, 0.0988, 0.8558], ["O", 0.3546, 0.6608, 0.6638], ["Mg", 0.5684, 0.9699, 0.8023], ["N", 0.1838, 0.3613, 0.9571], ["O", 0.8289, 0.1422, 0.6616], ["Ta", 0.535, 0.1754, 0.685], ["O", 0.977, 0.1929, 0.7245], ["Ta", 0.2901, 0.6776, 0.806], ["Ta", 0.5846, 0.307, 0.8036], ["Ta", 0.8381, 0.2437, 0.8179], ["O", 0.5054, 0.0418, 0.959], ["O", 0.4484, 0.0916, 0.8983], ["O", 0.49, 0.501, 0.6591], ["Ta", 0.8008, 0.9931, 0.9374], ["O", 0.2208, 0.1867, 0.7119], ["N", 0.5601, 0.3138, 0.8517], ["Mg", 0.364, 0.1609, 0.7392], ["O", 0.9663, 0.9797, 0.9603], ["N", 0.2921, 0.2277, 0.8681], ["O", 0.3709, 0.1923, 0.6602], ["Ta", 0.9108, 0.9642, 0.8189], ["N", 0.2813, 0.8394, 0.7964], ["O", 0.1918, 0.3162, 0.6616], ["N", 0.2157, 0.9512, 0.8512], ["N", 0.9964, 0.833, 0.8068], ["Ta", 0.1174, 0.6511, 0.9377], ["O", 0.6687, 0.5258, 0.7994], ["Ta", 0.5118, 0.6631, 0.6856], ["O", 0.8031, 0.9624, 0.7093], ["Ta", 0.3413, 0.325, 0.6854], ["O", 0.5045, 0.0009, 0.8434], ["O", 0.9862, 0.4931, 0.9585], ["O", 0.7722, 0.5444, 0.7309], ["O", 0.5358, 0.8197, 0.7109], ["O", 0.539, 0.3526, 0.9102], ["Mg", 0.6758, 0.0265, 0.8675], ["O", 0.1106, 0.1079, 0.8183], ["Mg", 0.0105, 0.3018, 0.6839], ["O", 0.0284, 0.4675, 0.6614], ["Mg", 0.8452, 0.3079, 0.9321], ["N", 0.5234, 0.0117, 0.6615], ["O", 0.6592, 0.3096, 0.6596], ["Ta", 0.5464, 0.6151, 0.8112], ["N", 0.8187, 0.6653, 0.9571], ["Ta", 0.6675, 0.9946, 0.682], ["O", 0.9694, 0.9851, 0.6573], ["O", 0.1958, 0.5407, 0.7748], ["Mg", 0.7588, 0.1876, 0.7513], ["Ta", 0.1977, 0.9467, 0.8051], ["O", 0.1567, 0.4486, 0.7133], ["O", 0.6269, 0.835, 0.8721], ["Ta", 0.3212, 0.5105, 0.9391], ["Ta", 0.6457, 0.5192, 0.9399], ["O", 0.6463, 0.9699, 0.7607], ["O", 0.0269, 0.6204, 0.8438], ["N", 0.1119, 0.7, 0.7174], ["N", 0.4821, 0.7485, 0.8047], ["O", 0.6395, 0.6054, 0.9045], ["N", 0.3804, 0.1505, 0.8133], ["O", 0.6049, 0.6725, 0.7629], ["N", 0.1619, 0.2542, 0.7631], ["O", 0.3418, 0.1698, 0.9588], ["N", 0.0173, 0.9084, 0.7121], ["Ta", 0.2943, 0.2601, 0.7929], ["Ta", 0.4848, 0.1739, 0.9373], ["O", 0.1859, 0.5806, 0.9071], ["O", 0.1724, 0.8397, 0.6607], ["O", 0.8593, 0.1691, 0.9605], ["O", 0.9549, 0.6025, 0.7805], ["Ta", 0.6907, 0.8469, 0.7442], ["Ta", 0.0868, 0.5229, 0.8653], ["N", 0.6571, 0.1915, 0.7911], ["O", 0.3541, 0.0206, 0.7105], ["N", 0.8326, 0.8576, 0.9126]]}, "definitions": "The barrier for holes is the channel's valence edge less the insulator's, and that for electrons is the insulator's conduction edge less the channel's. By our own rule, the glass's valence edge passes over one filled level for every 20 anions, which in oxides usually puts it 0.2 to 0.7 eV under the highest, and with nitrogen can put it further. Its conduction edge passes over up to as many empty levels that are spread over fewer than ten atoms.", "run_times": ["r²SCAN and HSE06 on the channel's crystal (4 atoms): 11 s on 16 vCPUs (Intel Xeon).", "melt, quench and vibrations of the glass with PET-MAD, 6 runs (102 atoms): 1,471 to 2,422 s each on 4 vCPUs (AMD EPYC, Intel Xeon).", "r²SCAN relaxation of the glass in the DFT code, 6 runs (102 atoms): 153 to 672 s each on 16 vCPUs (AMD EPYC, Intel Xeon).", "levels of the glass in the DFT code, once with HSE06 and twice with dielectric-dependent PBE0, 6 runs (102 atoms): 241 to 508 s each on 16 vCPUs (AMD EPYC, Intel Xeon).", "melt and quench of the insulator on the channel with PET-MAD, 10 runs (286 atoms): 893 to 1,789 s each on 16 vCPUs (AMD EPYC, Intel Xeon).", "r²SCAN relaxation of the stack in the DFT code, 10 runs (376 atoms): 402 to 567 s each on 16 vCPUs (AMD EPYC, Intel Xeon)."]}